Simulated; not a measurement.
{"formula": "Na2HgI4", "space_group": "Fd-3m", "property": "refractive index and optical absorption", "method": {"name": "r²SCAN with spin–orbit coupling, by independent particles, with the shift that would give HSE06's gap without the coupling, and without excitons, local fields or phonons", "program": "dft", "known_error": "In our tests it missed 15 measured gaps of compounds of Tl, Pb or Bi by 0.4 eV on average, mostly too low, and eight refractive indices were 4% too high."}, "notes": ["Each transition is smeared by 0.1 eV, which limits how well an onset is placed.", "The onsets share the error of HSE06's gap. In our tests on 150 semiconductors to which it gave 1 to 4 eV, HSE06 missed the measured gap by 0.3 eV on average, and was up to about 1 eV too narrow in ionic ones.", "The remaining notes are on the crystal's structure and ground state.", "The gap of a halide in r²SCAN+rVV10 is typically 25 to 35% too narrow, by our tests.", "With spin–orbit coupling a gap in r²SCAN+rVV10 is usually too narrow, so it needn't be nearer the real one than the gap without."], "caution": "Some of these results are doubtful; see the notes after them.", "structure": {"origin_choice": 2, "cell": {"a": 12.772}, "sites": [["Na", "16c", 0, 0, 0], ["Hg", "8b", 0.375, 0.375, 0.375], ["I", "32e", 0.2472, 0.2472, 0.2472]], "relaxed_in": "r²SCAN+rVV10", "starting_structure": "a calculated one from the Alexandria database"}, "values": {"refractive_index_at_long_wavelengths": 2.07, "electronic_permittivity": 4.28, "refractive_index_at_589_nm": 2.28, "abbe_number": null, "onset_of_direct_absorption_at_1_per_μm_eV": 2.0, "onset_above_band_gap_eV": 0.04, "onset_of_direct_absorption_at_10_per_μm_eV": 2.98, "direct_absorption_at_589_nm_per_μm": 1.9, "efficiency_of_an_ideal_solar_cell_0.5_μm_thick_by_direct_absorption_percent": 21.5}, "ground_state": {"method": "r²SCAN+rVV10", "program": "dft", "energy_above_hull_meV_per_atom": 31, "magnetic_order": "none"}, "notes_on_the_results": {"notes": ["Every transition is moved up by 0.55 eV, which without the coupling would make the least direct gap 2.24 eV, as in HSE06. The coupling narrows r²SCAN's least direct gap by 0.29 eV, to 1.40 eV, which the shift makes 1.95 eV. It narrows r²SCAN's band gap by 0.29 eV, and the same change turns the 2.24 eV in HSE06 into 1.95 eV.", "Up to 9 eV, the mean ε₂, smoothed by 0.1 eV, has peaks of 3.3 at 3.8 eV and 6.2 at 7.9 eV.", "Light of 589 nm lies above the direct gap, so the index there is the real part of a complex one, which we haven't tested and which can change fast with the wavelength. The index rises by 0.0858 from 656 to 486 nm, for an Abbe number of 15.0, which doesn't count, since the crystal absorbs at or near those wavelengths.", "Sunlight (AM1.5G) offers 15.7 mA/cm² above the band gap of 1.95 eV, of which a film 500 nm thick on a mirror, with no reflection at its front, absorbs 14.2. With only the radiative loss of a perfect absorber with that gap, a film's efficiency would be 21.5%.", "Without the coupling, by the same functional and shift, absorption would reach 1 per μm at 2.27 eV, which is 0.03 eV above its band gap of 2.24 eV; the index at 589 nm would be 2.24; a film's efficiency would be 16.3%."]}, "run_times": {"this_property": ["r²SCAN single point, 2 runs (14 atoms): 8 s (16 k-points) and 20 s (4×4×4 k-mesh) on 4 vCPUs (Intel Xeon).", "r²SCAN single point with band energies, 2 runs (14 atoms, 16 k-points): 10 s (bands at 2 k-points) and 15 s (bands at 22 k-points) on 4 vCPUs (Intel Xeon).", "HSE06 single point with band energies (14 atoms, 16 k-points, bands at 2 k-points): 35 s on 16 vCPUs (Intel Xeon).", "r²SCAN+SOC single point with band energies (14 atoms, 16 k-points, with a search for the band edges over many further k-points): 17 s on 16 vCPUs (Intel Xeon).", "r²SCAN+SOC single point with independent-particle optics (14 atoms, 3×3×3 k-mesh, 15×15×15 k-mesh for the optics, 388 bands): 6.7 min on 16 vCPUs (AMD EPYC).", "r²SCAN single point with independent-particle optics (14 atoms, 3×3×3 k-mesh, 15×15×15 k-mesh for the optics, 194 bands): 71 s on 16 vCPUs (Intel Xeon).", "r²SCAN single point with independent-particle optics (14 atoms, 3×3×3 k-mesh, 194 bands, k·p interpolation between the k-points): 1.8 min on 4 vCPUs (Intel Xeon).", "Together these used 2.5 vCPU-hours."]}}